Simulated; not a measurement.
{"formula": "ZnNiPtO4", "space_group": "Imma", "property": "altermagnetism and spin splitting", "method": {"name": "r²SCAN+U (U = 2.4 eV on Ni)", "program": "dft", "known_error": "Its classing of a given order agreed with a second analysis for all 137 antiferromagnets in our tests, so it is as sure as the calculated order and structure."}, "notes": ["These values belong to the calculated collinear order, which may well not be the real one, and another order would have others.", "The values leave out spin–orbit coupling.", "The remaining notes are on the crystal's structure and ground state.", "In our tests on oxides of divalent Mn or Ni, the gap in r²SCAN with a U was mostly too narrow, by up to 1.8 eV.", "r²SCAN+U can choose the wrong magnetic order, or give one to a crystal that really has none."], "values": {"is_altermagnet": false, "largest_spin_moment_within_a_sphere_μB": 1.69, "best_other_order_less_best_altermagnet_meV_per_magnetic_atom": -9.9}, "structure": {"cell": {"a": 5.863, "b": 6.121, "c": 8.557}, "sites": [["Zn", "4e", 0, 0.25, 0.6457], ["Ni", "4c", 0.25, 0.25, 0.25], ["Pt", "4a", 0, 0, 0], ["O", "8h", 0, 0.0196, 0.2359], ["O", "8i", 0.2276, 0.25, 0.0036]], "relaxed_in": "r²SCAN+U (U = 2.4 eV on Ni)", "starting_structure": "a calculated one from the Alexandria database"}, "ground_state": {"method": "r²SCAN+U", "program": "dft", "energy_above_hull_meV_per_atom": 0, "magnetic_order": "antiferromagnetic"}, "notes_on_the_results": {"notes": ["In the calculated order, spins are parallel out to 2.93 Å, and opposed in all of the Ni–Ni pairs at 5.26 Å and in none at 5.86 Å. The real crystal's pattern can be another.", "It isn't an altermagnet, since a translation takes one spin's atoms to the other's, which makes the two spins' bands the same at every k-point. Of the orders that were searched, the best altermagnet lies 9.9 meV per Ni higher. That compares the best order of each sort on the structure and k-points of the search's rougher runs, and so leaves out what each gains by relaxing."]}}